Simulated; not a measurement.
{"formula": "In2O3", "crystal": "In2O3", "space_group": "Ia-3", "property": "how much a point defect lowers the lattice thermal conductivity", "of": {"defect": "Zn on In's site", "site": "24d (0.2838, 0, 0.25)", "charge": -1, "unpaired_electrons": 0, "guest's_distance_from_that_site_in_r²SCAN_Å": 0.03, "masses_amu": {"Zn": 65.4, "In": 114.8}, "1e20_per_cm3_as_percent_of_the_atoms": 0.13}, "series": ["Defects on In's site in In2O3, at a charge of −1, as scatterers of heat", "Zn on In's site in In2O3, at each charge, as a scatterer of heat", "Zn on In's site in different crystals, at a charge of −1, as a scatterer of heat"], "method": {"programs": "VASP 6.6.1 for the forces, phono3py 4.13 for three-phonon scattering and the Boltzmann equation, FourPhonon 1.3 for four-phonon scattering, and our own scripts for the sum over the three lowest branches, isotope scattering (by Tamura's formula), relaxations, force constants and T-matrix", "steps": ["The defect's spin and starting structure were taken from a separate search of ours in VASP, among several structures. By that search's energies in r²SCAN, set against HSE06's band edges, this is its stable charge for Fermi levels from 1.28 to 2.61 eV above the valence-band top, in a gap of 2.61 eV.", "It was relaxed in r²SCAN in supercells of 80 and 160 sites, and from r²SCAN's structure in HSE06 and in PBEsol in 80, each at that method's own lattice constants, in a uniform background charge. Its distances and stretching constants are given for the large supercell in r²SCAN, and for the small one in the other two.", "In each of those, force constants were calculated for the guest and its first neighbours, and for any far-moved or spin-bearing atoms and their neighbours, by moves of ±0.02 Å, with symmetry used for equivalent atoms. In r²SCAN's small supercell that was done for the nearest 13 atoms, out to about the second neighbours, and every method takes the outer ones' part from there. HSE06 and PBEsol take the change from the small supercell to the large one from r²SCAN. Further out, to about 9 Å, the change in the force constants comes from the defect's strain and the pure crystal's third-order constants.", "Each phonon's rate of scattering is the T-matrix's, which holds to all orders for one defect in an endless crystal (after Mingo and others, 2010). It's averaged over the defect's orientations, multiplied by the concentration, and added to the phonon's other rates. A rate that is given for a frequency is a weighted mean over the phonons within about 12% of it, each scaled to it as the fourth power (or within about 20% and as the square, for the pure crystal's). So near a sharp resonance it can be far from the rate at that very frequency. Mass and bonds interfere, so their separate parts don't add up to the whole. A resonance here is a frequency at which one scattering channel's phase shift rises through an odd multiple of π/2, where that channel scatters as strongly as it can. It may be sharp or very broad, and is counted only if the shift goes on by at least 0.1π before it falls back. The shifts are found with the crystal's spectrum smoothed over about 0.2% of its highest frequency, so a resonance that needs a sharper feature of that spectrum, such as a flat band's edge, isn't counted. In 200 tests on coarser grids of frequencies and wavevectors, 96% gave the same result within 3%. In the others the lowest resonance moved by up to 60%, or was found on only one grid.", "The pure crystal was relaxed in each method, at 0 K and with no thermal expansion. HSE06's was relaxed in r²SCAN with the hybrid's change in the forces and stress added, as found in a supercell of 80 atoms.", "Its harmonic force constants come from moving each atom by ±0.02 Å, in r²SCAN in a supercell of 160 atoms. HSE06's and PBEsol's are those, plus the method's own difference from r²SCAN in 80 atoms. Each supercell has one k-point, away from Γ, and a cutoff of 420 eV. The dipoles' long-range part has VASP's Born charges in PBEsol, and the electronic permittivity in r²SCAN from our DFT code. It's multiplied by 1.06 in HSE06 and 0.88 in PBEsol, as fitted to their distant force constants.", "Its third- and fourth-order constants were fitted to the forces in small, randomly shaken supercells, in r²SCAN and in PBEsol. HSE06 has no fit of its own. It takes r²SCAN's, with the third order multiplied by 1.03, the ratio of the two methods' cubic forces in one shaken supercell.", "The conductivity is the lattice's alone, with three-phonon, four-phonon and natural isotope scattering, and is a mean over directions unless one is named. Relaxation times were summed over a mesh of 343 wavevectors, except in the three lowest branches, which our own script summed over 6,000 distinct ones that crowd towards Γ. There the three- and four-phonon rates are interpolated, with the three-phonon ones near Γ calculated on meshes two and four times as fine. For longer waves than were calculated, both are taken to fall as the square of the frequency. What the full solution of the Boltzmann equation adds to the relaxation times' result was taken from a mesh of 125 wavevectors, and the tunnelling between branches was added."], "known_error": "This method missed our pass mark against measurements at 300 K. For 11 impurities that give few free carriers, r²SCAN's added thermal resistivity is typically off by a factor of 1.6, either way, where the mark was 1.5. The worst three are off by 2.5 to 3, and the conductivity itself typically by 22%. Of 21 pairs of their samples that differ clearly, 15 are in the right order. A twelfth impurity gave no result. No oxide is in that check. It's much worse for dopants that give free carriers. For five in Si, 3C-SiC and GaN, the measured added resistivity is typically four times r²SCAN's, and can be far more, probably because the carriers' own scattering is left out. So these values aren't those of a crystal with that many free carriers. The change in the force constants is cut off beyond the nearest atoms, in every method alike. Against r²SCAN's own forces for a frozen sound wave, on ten dopants, that put the bonds' part of the scattering off by about 10% in the middle of the acoustic band, and by a typical factor of 1.5 (2.7 at worst) at the lowest frequencies tested, either way. Against published calculations of 12 defects, r²SCAN's added resistivity is within 40% for nine. For three shallow dopants it's about two to four times smaller than theirs, which we haven't explained."}, "results": {"r²SCAN": {"mean_conductivity_at_300_K_without_free_carriers_W_per_m_K": {"pure": 12.9, "1e17 per cm³": 12.9, "1e18 per cm³": 12.9, "1e19 per cm³": 12.8, "1e20 per cm³": 12.3, "1e21 per cm³": 9.44}, "defects_per_cm3_that_lower_it_by": {"a tenth": 2.5e+20, "half": "over 1e21"}, "with_1e20_defects_per_cm3": {"fall_at_300_K_percent": 4.5, "added_thermal_resistivity_at_300_K_m_K_per_kW": 3.6, "conductivity_at_300_K_with_part_of_the_scattering_W_per_m_K": {"the change of mass alone": 12.6, "the change of the bonds alone": 11.8}, "other_conductivities_W_per_m_K": {"at 200 K": {"pure": 22.4, "with_defects": 20.6}, "at 400 K": {"pure": 9.29, "with_defects": 9.01}, "at 600 K": {"pure": 6.12, "with_defects": 6.01}, "with boundaries that limit free paths to 20 nm, at 300 K": {"pure": 3.85, "with_defects": 3.71}, "with boundaries that limit free paths to 100 nm, at 300 K": {"pure": 6.41, "with_defects": 6.11}, "with boundaries that limit free paths to 1000 nm, at 300 K": {"pure": 10.1, "with_defects": 9.64}}, "below_which_half_of_the_heat_is_carried_by_relaxation_times_at_300_K": {"frequency_THz": {"pure": 1.6}, "free_path_nm": {"pure": 140}}, "mean_scattering_rates_of_phonons_at_300_K_per_ns": {"0.5 THz": {"by_the_defects": 0.017, "by_their_mass_alone": 0.0029, "by_their_bonds_alone": 0.015, "in_the_pure_crystal": 4.0}, "1 THz": {"by_the_defects": 0.26, "by_their_mass_alone": 0.044, "by_their_bonds_alone": 0.23, "in_the_pure_crystal": 14}, "1.5 THz": {"by_the_defects": 1.2, "by_their_mass_alone": 0.22, "by_their_bonds_alone": 1.3, "in_the_pure_crystal": 30}, "2 THz": {"by_the_defects": 3.7, "by_their_mass_alone": 0.72, "by_their_bonds_alone": 5.2, "in_the_pure_crystal": 52}, "3 THz": {"by_the_defects": 12, "by_their_mass_alone": 4.2, "by_their_bonds_alone": 43, "in_the_pure_crystal": 110}, "4 THz": {"by_the_defects": 23, "by_their_mass_alone": 17, "by_their_bonds_alone": 57, "in_the_pure_crystal": 190}}}, "lowest_resonance": "none up to 4.8 THz, below which over 90% of the pure crystal's heat is carried", "the_guest's_neighbours": [{"to": "2 O", "distance_Å": 2.08, "stretching_constant_eV_per_Å2": 2.1}, {"to": "2 O", "distance_Å": 2.21, "stretching_constant_eV_per_Å2": -0.1}, {"to": "2 O", "distance_Å": 2.25, "stretching_constant_eV_per_Å2": -0.1}], "In's_neighbours_in_the_pure_crystal": [{"to": "2 O", "distance_Å": 2.14, "stretching_constant_eV_per_Å2": 6.1}, {"to": "2 O", "distance_Å": 2.21, "stretching_constant_eV_per_Å2": 3.6}, {"to": "2 O", "distance_Å": 2.23, "stretching_constant_eV_per_Å2": 3.3}], "principal_stiffnesses_against_moving_that_atom_alone_eV_per_Å2": {"Zn": [4.8, 7.3, 8.2], "In in the pure crystal": [12.9, 16.6, 19.3]}}, "HSE06": {"mean_conductivity_at_300_K_without_free_carriers_W_per_m_K": {"pure": 12.3, "1e17 per cm³": 12.3, "1e18 per cm³": 12.3, "1e19 per cm³": 12.2, "1e20 per cm³": 11.8, "1e21 per cm³": 9.34}, "defects_per_cm3_that_lower_it_by": {"a tenth": 3e+20, "half": "over 1e21"}, "with_1e20_defects_per_cm3": {"fall_at_300_K_percent": 3.8, "added_thermal_resistivity_at_300_K_m_K_per_kW": 3.2, "conductivity_at_300_K_with_part_of_the_scattering_W_per_m_K": {"the change of mass alone": 12.1, "the change of the bonds alone": 11.4}, "other_conductivities_W_per_m_K": {"at 200 K": {"pure": 21.1, "with_defects": 19.7}, "at 400 K": {"pure": 8.93, "with_defects": 8.69}, "at 600 K": {"pure": 5.99, "with_defects": 5.9}, "with boundaries that limit free paths to 20 nm, at 300 K": {"pure": 3.85, "with_defects": 3.72}, "with boundaries that limit free paths to 100 nm, at 300 K": {"pure": 6.29, "with_defects": 6.03}, "with boundaries that limit free paths to 1000 nm, at 300 K": {"pure": 9.77, "with_defects": 9.36}}, "below_which_half_of_the_heat_is_carried_by_relaxation_times_at_300_K": {"frequency_THz": {"pure": 1.6}, "free_path_nm": {"pure": 130}}, "mean_scattering_rates_of_phonons_at_300_K_per_ns": {"0.5 THz": {"by_the_defects": 0.015, "by_their_mass_alone": 0.0027, "by_their_bonds_alone": 0.013, "in_the_pure_crystal": 4.2}, "1 THz": {"by_the_defects": 0.23, "by_their_mass_alone": 0.042, "by_their_bonds_alone": 0.21, "in_the_pure_crystal": 14}, "1.5 THz": {"by_the_defects": 1.1, "by_their_mass_alone": 0.21, "by_their_bonds_alone": 1.2, "in_the_pure_crystal": 32}, "2 THz": {"by_the_defects": 3.2, "by_their_mass_alone": 0.67, "by_their_bonds_alone": 4.7, "in_the_pure_crystal": 55}, "3 THz": {"by_the_defects": 11, "by_their_mass_alone": 4.1, "by_their_bonds_alone": 44, "in_the_pure_crystal": 120}, "4 THz": {"by_the_defects": 23, "by_their_mass_alone": 18, "by_their_bonds_alone": 56, "in_the_pure_crystal": 210}}}, "lowest_resonance": "none up to 4.8 THz, below which over 90% of the pure crystal's heat is carried", "the_guest's_neighbours": [{"to": "2 O", "distance_Å": 2.09, "stretching_constant_eV_per_Å2": 1.9}, {"to": "2 O", "distance_Å": 2.22, "stretching_constant_eV_per_Å2": -0.3}, {"to": "2 O", "distance_Å": 2.25, "stretching_constant_eV_per_Å2": -0.2}], "In's_neighbours_in_the_pure_crystal": [{"to": "2 O", "distance_Å": 2.13, "stretching_constant_eV_per_Å2": 5.9}, {"to": "2 O", "distance_Å": 2.21, "stretching_constant_eV_per_Å2": 3.4}, {"to": "2 O", "distance_Å": 2.22, "stretching_constant_eV_per_Å2": 3.3}], "principal_stiffnesses_against_moving_that_atom_alone_eV_per_Å2": {"Zn": [4.8, 7.2, 8.2], "In in the pure crystal": [12.9, 16.7, 19.6]}}, "PBEsol": {"mean_conductivity_at_300_K_without_free_carriers_W_per_m_K": {"pure": 12.2, "1e17 per cm³": 12.2, "1e18 per cm³": 12.2, "1e19 per cm³": 12.2, "1e20 per cm³": 11.7, "1e21 per cm³": 9.21}, "defects_per_cm3_that_lower_it_by": {"a tenth": 2.9e+20, "half": "over 1e21"}, "with_1e20_defects_per_cm3": {"fall_at_300_K_percent": 3.9, "added_thermal_resistivity_at_300_K_m_K_per_kW": 3.3, "conductivity_at_300_K_with_part_of_the_scattering_W_per_m_K": {"the change of mass alone": 12.0, "the change of the bonds alone": 11.4}, "other_conductivities_W_per_m_K": {"at 200 K": {"pure": 21.1, "with_defects": 19.7}, "at 400 K": {"pure": 8.81, "with_defects": 8.57}, "at 600 K": {"pure": 5.85, "with_defects": 5.76}, "with boundaries that limit free paths to 20 nm, at 300 K": {"pure": 3.67, "with_defects": 3.55}, "with boundaries that limit free paths to 100 nm, at 300 K": {"pure": 6.1, "with_defects": 5.85}, "with boundaries that limit free paths to 1000 nm, at 300 K": {"pure": 9.62, "with_defects": 9.21}}, "below_which_half_of_the_heat_is_carried_by_relaxation_times_at_300_K": {"frequency_THz": {"pure": 1.5}, "free_path_nm": {"pure": 130}}, "mean_scattering_rates_of_phonons_at_300_K_per_ns": {"0.5 THz": {"by_the_defects": 0.017, "by_their_mass_alone": 0.0031, "by_their_bonds_alone": 0.015, "in_the_pure_crystal": 4.2}, "1 THz": {"by_the_defects": 0.25, "by_their_mass_alone": 0.048, "by_their_bonds_alone": 0.23, "in_the_pure_crystal": 14}, "1.5 THz": {"by_the_defects": 1.2, "by_their_mass_alone": 0.24, "by_their_bonds_alone": 1.2, "in_the_pure_crystal": 31}, "2 THz": {"by_the_defects": 3.4, "by_their_mass_alone": 0.8, "by_their_bonds_alone": 4.8, "in_the_pure_crystal": 56}, "3 THz": {"by_the_defects": 12, "by_their_mass_alone": 4.5, "by_their_bonds_alone": 40, "in_the_pure_crystal": 120}, "4 THz": {"by_the_defects": 19, "by_their_mass_alone": 18, "by_their_bonds_alone": 52, "in_the_pure_crystal": 190}}}, "lowest_resonance": "none up to 4.6 THz, below which over 90% of the pure crystal's heat is carried", "the_guest's_neighbours": [{"to": "2 O", "distance_Å": 2.09, "stretching_constant_eV_per_Å2": 2.0}, {"to": "2 O", "distance_Å": 2.2, "stretching_constant_eV_per_Å2": 0.0}, {"to": "2 O", "distance_Å": 2.23, "stretching_constant_eV_per_Å2": 0.0}], "In's_neighbours_in_the_pure_crystal": [{"to": "2 O", "distance_Å": 2.14, "stretching_constant_eV_per_Å2": 5.8}, {"to": "2 O", "distance_Å": 2.21, "stretching_constant_eV_per_Å2": 3.5}, {"to": "2 O", "distance_Å": 2.23, "stretching_constant_eV_per_Å2": 3.3}], "principal_stiffnesses_against_moving_that_atom_alone_eV_per_Å2": {"Zn": [4.7, 6.9, 7.9], "In in the pure crystal": [12.3, 15.7, 18.3]}}}, "agreement": "At 300 K, 1e20 of these defects per cm³ lower the mean conductivity by 4.5% in r²SCAN, 3.8% in HSE06 and 3.9% in PBEsol. So the methods agree closely on the added resistivity, whose largest value is 1.13 times the smallest. Beside that of the In that it replaces, the guest's mean stiffness is 59% lower in r²SCAN, 59% lower in HSE06 and 58% lower in PBEsol. In every method the change of the bonds alone scatters more than that of mass. None of them has a resonance in the range that was searched.", "structure": {"host": {"cell_in_Å": {"r²SCAN": {"a": 10.176}, "HSE06": {"a": 10.151}, "PBEsol": {"a": 10.17}}, "sites_in_r²SCAN": [["In", "8a", 0.0, 0.0, 0.0], ["In", "24d", 0.2838, 0.0, 0.25], ["O", "48e", 0.0954, 0.1402, 0.6321]], "starting_structure": "a measured one from the Crystallography Open Database"}, "the_guest's_place_in_r²SCAN_as_fractions_of_the_cell": [0.281, 0.0, 0.25], "nearby_atoms_in_r²SCAN_in_Å_from_the_guest_with_x_along_a_and_y_in_the_plane_of_a_and_b": [["Zn", 0.0, 0.0, 0.0], ["O", -1.49, -0.95, -1.1], ["O", -1.49, 0.95, 1.1], ["O", 0.8, 1.34, -1.56], ["O", 0.8, -1.35, 1.56], ["O", 1.27, -1.42, -1.21], ["O", 1.27, 1.42, 1.21], ["In", -0.3, 2.17, 2.5], ["In", -0.3, -2.17, -2.5], ["In", 2.2, 0.01, -2.51], ["In", 2.2, -0.01, 2.51], ["In", 2.2, 2.51, -0.33], ["In", 2.2, -2.51, 0.34]]}, "notes": {"on all the methods": ["These values are for this defect alone, spread at random, with no clusters or precipitates. The higher concentrations may be far more than the crystal can dissolve.", "A charged defect comes with free carriers or with other defects that balance its charge, and their own scattering is left out, as is any heat that carriers conduct. For a shallow dopant, the free carriers can scatter more than the dopant does.", "The charge's pull on the ions is included only within the supercell. In 16 tests in r²SCAN, carrying it on to 11 Å by Coulomb's law typically raised the added resistivity by about 10% (from −4 to +21%), so it's probably a little low here, unless other charges screen that pull. The rates at the lowest frequencies typically rose by half, and at most nearly threefold, while some others fell. In 56 more tests it moved the lowest resonance by over 10% in about a tenth, and at most by a factor of two.", "Spin–orbit coupling is left out.", "In r²SCAN, the added resistivity at 1e20 per cm³ changes by 2.9% without the finest mesh of wavevectors, by relaxation times, and by 14% if the second neighbours' own force constants come from the strain alone.", "The pure crystal's own force constants and scattering rates were calculated once beforehand, in 3,267 core-hours, which the runs below leave out.", "VASP prints its BRMIX warning once in a charged cell's first, rough run, since that starts from neutral atoms' density. That one is harmless."]}, "run_times": ["r²SCAN relaxation in VASP (80 atoms): 1,117 s on 16 vCPUs (AMD EPYC).", "r²SCAN force constants in VASP, 3 runs (80 atoms): 695 to 2,333 s each on 16 vCPUs (AMD EPYC, Intel Xeon).", "the change in the force constants, and the supercell's stability, 4 runs: 2 to 3 s each on 4 vCPUs (AMD EPYC, Intel Xeon).", "r²SCAN relaxation in VASP (160 atoms): 5,727 s on 32 vCPUs (AMD EPYC).", "r²SCAN force constants in VASP, 4 runs (160 atoms): 2,912 to 3,570 s each on 32 vCPUs (AMD EPYC).", "the T-matrix, and the Boltzmann equation in phono3py, 3 runs: 262 to 306 s each on 16 vCPUs (AMD EPYC, Intel Xeon).", "the scattering's phase shifts, for any resonances, 3 runs: 100 to 113 s each on 16 vCPUs (Intel Xeon).", "HSE06 relaxation in VASP (80 atoms): 605 s on 32 vCPUs (AMD EPYC).", "HSE06 force constants in VASP, 4 runs (80 atoms): 1,483 to 2,353 s each on 32 vCPUs (AMD EPYC, Intel Xeon).", "PBEsol relaxation in VASP (80 atoms): 244 s on 16 vCPUs (AMD EPYC).", "PBEsol force constants in VASP (80 atoms): 1,213 s on 16 vCPUs (Intel Xeon)."]}